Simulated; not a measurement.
{"material": "amorphous Ti₆₇La₃₃ oxide", "family": "optical oxide films and glasses", "design": {"base": "Ti", "second": "La", "second_percent": 33, "third": null, "third_percent": 0, "fourth": null, "fourth_percent": 0}, "nominal_atomic_percent": {"La": 11.64, "O": 64.73, "Ti": 23.63}, "method": "One cell of this glass, which learned potentials quenched from the melt and DFT then relaxed. One cell's values scatter about the glass's. Springs kept the hot anions from pairing. So fast a quench leaves more disorder than a real glass has, and the composition may really crystallise or unmix. VASP then calculated the cells in r²SCAN+rVV10 at one k-point, without spin. A cell counts as relaxed if no force is over 0.15 eV/Å. A learned potential proposes how the ions follow a strain or a field, and directions in which it slides are pinned. That can leave one cell's modulus a fifth too high. The moduli are Voigt's averages, an upper bound. Neighbours are counted within 1.32 times the cation's usual distance to its three nearest anions, and their means are over the cations. The mean bond length averages each kind of bond's median. The formation energy is from the elements' crystals and molecules, whose runs had their own cutoff and k-meshes, with no correction. The electrons' responses are plain r²SCAN's. The spectrum is of independent electrons on a finer mesh, with the empty bands raised by HSE06's shift. Tauc's line is fitted where α is 30,000 to 200,000 per cm, and no gap is given where it ends well below the cells' lowest transitions. The index is at 633 nm, from ε∞ in a finite field, with that spectrum's dispersion.", "check_against_measurements": {"summary": "Against measurements on dense films and bulk glasses of oxides and oxynitrides, this method's mean error, and its root-mean-square error in a change, were: density 1% low and 5% (45 cases); Young's modulus 18% low and 21% (29 cases); index 1% high and 3% (34 cases); dielectric constant κ 3% low and 37% (76 cases); Tauc gap 13% low and 23% (31 cases, and 1 with no value). Over amorphous materials of all sorts, they were 1% high and 2% for 50 bond lengths, and 1% high and 13% for 53 coordination numbers. No formation energy or thermal conductivity was compared.", "properties": {"density": {"bar": "met", "least_change_taken_as_resolved": "12%"}, "Young's modulus": {"bar": "missed, with an error in a change of 21% (23% among films), against a bar of 11% and 64% for predicting no change", "least_change_taken_as_resolved": "26%"}, "refractive index": {"bar": "missed, with an error in a change of 4.1% among films, against a bar of 3.5% and 19% for predicting no change", "least_change_taken_as_resolved": "7%"}, "dielectric constant κ": {"bar": "missed, with an error in a change of 37% (45% among films), against a bar of 15% and 90% for predicting no change", "least_change_taken_as_resolved": "57%"}, "Tauc gap": {"bar": "missed, with an error in a change of 23%, against a bar of 9% and 39% for predicting no change", "least_change_taken_as_resolved": "26%"}, "mean bond length": {"bar": "missed, with an error in a change of 2.7% among films, against a bar of 2% and 22% for predicting no change", "least_change_taken_as_resolved": "4%"}, "mean coordination number": {"bar": "missed, with an error in a change of 13% (15% among films), against a bar of 10% and 69% for predicting no change", "least_change_taken_as_resolved": "17%"}}}, "known_limit": "In the comparison with measurements, five of nine films with much La or Zr had a calculated κ of 1.6 to 1.8 times the measured one, though two of LaLuO₃ had a third too little. So a rise in κ that comes from adding either may not be real.", "atoms_in_the_cell": {"La": 12, "O": 66, "Ti": 24}, "density_g_per_cm3": 4.868, "youngs_modulus_gpa": 105.546, "mean_coordination": 6.472, "mean_bond_length_angstrom": 2.195, "formation_energy_ev_per_atom": -3.511, "bulk_modulus_gpa": 99.572, "shear_modulus_gpa": 39.879, "failures": [], "structure_from_the_learned_potential": {"cubic_cell_side_angstrom": 11.027, "positions_angstrom": {"La": [[1.423, 8.043, 4.063], [3.489, 2.2, 6.079], [10.924, 7.03, 9.315], [1.723, 10.128, 7.672], [5.198, 6.616, 1.391], [1.254, 1.802, 1.803], [5.21, 2.295, 1.691], [9.307, 4.561, 6.652], [8.158, 9.184, 8.119], [4.019, 4.297, 9.423], [3.827, 10.203, 2.932], [7.483, 1.004, 5.108]], "O": [[3.16, 3.456, 2.26], [1.039, 6.15, 2.905], [10.546, 9.234, 4.672], [2.248, 5.889, 5.278], [8.495, 10.331, 3.571], [7.333, 7.984, 3.397], [7.288, 2.28, 8.866], [0.481, 0.835, 6.394], [4.938, 2.859, 7.828], [9.695, 8.829, 10.465], [5.417, 8.89, 1.745], [4.461, 7.877, 10.303], [9.836, 6.483, 4.34], [8.6, 6.429, 8.495], [7.495, 3.658, 5.379], [0.472, 1.02, 8.936], [10.397, 2.648, 0.016], [3.905, 9.093, 7.843], [7.634, 6.589, 0.651], [10.576, 9.733, 8.432], [8.164, 8.113, 5.827], [1.797, 2.143, 4.377], [3.433, 6.319, 7.972], [4.223, 7.932, 5.037], [8.571, 0.086, 6.973], [10.263, 6.473, 0.44], [10.384, 1.205, 3.482], [3.334, 0.881, 1.529], [8.647, 4.49, 10.4], [6.749, 7.978, 9.656], [7.594, 2.59, 0.686], [1.24, 10.295, 3.037], [0.596, 4.717, 9.978], [9.898, 8.475, 2.349], [1.701, 10.527, 10.501], [4.218, 10.251, 10.834], [1.404, 8.042, 6.542], [2.69, 8.451, 1.578], [3.438, 0.709, 8.522], [6.069, 0.271, 2.545], [5.998, 8.269, 7.018], [10.524, 10.914, 1.056], [9.153, 0.618, 9.694], [0.246, 5.663, 7.367], [2.03, 3.347, 7.95], [6.365, 4.383, 2.573], [2.163, 2.41, 10.528], [9.198, 4.635, 2.059], [0.647, 4.124, 1.756], [5.952, 9.775, 4.77], [6.034, 6.101, 4.794], [6.393, 10.582, 9.449], [6.062, 4.805, 10.953], [1.821, 8.101, 9.593], [4.86, 1.915, 10.331], [5.662, 0.436, 6.875], [9.509, 2.231, 6.078], [5.834, 5.838, 8.603], [10.742, 3.938, 4.623], [3.222, 5.508, 0.436], [3.336, 10.635, 5.563], [5.491, 2.286, 4.269], [3.699, 6.011, 3.06], [7.624, 9.475, 0.802], [4.411, 4.328, 5.41], [9.94, 2.928, 8.458]], "Ti": [[8.652, 2.418, 10.096], [1.844, 6.372, 6.937], [4.787, 9.9, 6.35], [0.099, 2.006, 4.922], [10.568, 5.133, 3.289], [9.071, 7.875, 0.84], [4.062, 6.083, 4.816], [2.411, 5.014, 1.948], [7.28, 6.088, 9.698], [5.946, 9.403, 10.713], [10.648, 10.646, 10.176], [10.455, 4.49, 0.335], [10.463, 10.4, 2.841], [0.851, 2.903, 9.212], [3.222, 0.807, 10.296], [9.996, 1.126, 7.556], [2.807, 8.889, 10.882], [6.058, 4.04, 4.471], [6.39, 7.904, 5.122], [5.687, 1.426, 8.645], [7.028, 9.758, 2.509], [9.121, 8.216, 4.255], [4.823, 7.542, 8.435], [7.588, 4.407, 1.076]]}}, "structure_relaxed_by_dft": {"cubic_cell_side_angstrom": 10.972, "positions_angstrom": {"La": [[1.429, 8.004, 4.022], [3.464, 2.181, 6.037], [10.856, 7.037, 9.249], [1.71, 10.086, 7.616], [5.183, 6.574, 1.421], [1.234, 1.776, 1.768], [5.194, 2.293, 1.665], [9.233, 4.569, 6.619], [8.129, 9.146, 8.106], [3.988, 4.26, 9.383], [3.795, 10.205, 2.964], [7.444, 1.026, 5.053]], "O": [[3.164, 3.444, 2.252], [1.025, 6.131, 2.861], [10.522, 9.232, 4.638], [2.188, 5.841, 5.225], [8.461, 10.259, 3.576], [7.329, 7.923, 3.383], [7.28, 2.254, 8.795], [0.466, 0.848, 6.344], [4.94, 2.855, 7.77], [9.597, 8.774, 10.432], [5.37, 8.856, 1.788], [4.444, 7.842, 10.272], [9.795, 6.456, 4.346], [8.556, 6.369, 8.439], [7.438, 3.654, 5.346], [0.47, 1.001, 8.87], [10.363, 2.607, 10.962], [3.892, 9.053, 7.808], [7.601, 6.511, 0.681], [10.552, 9.584, 8.427], [8.131, 8.073, 5.819], [1.784, 2.116, 4.312], [3.416, 6.283, 7.905], [4.165, 7.916, 5.027], [8.548, 0.068, 6.908], [10.216, 6.429, 0.444], [10.287, 1.231, 3.445], [3.326, 0.886, 1.485], [8.614, 4.445, 10.353], [6.72, 7.907, 9.635], [7.571, 2.556, 0.692], [1.247, 10.319, 3.022], [0.613, 4.694, 9.913], [9.898, 8.429, 2.349], [1.699, 10.486, 10.444], [4.2, 10.195, 10.782], [1.385, 7.991, 6.513], [2.658, 8.416, 1.619], [3.443, 0.712, 8.459], [6.053, 0.303, 2.559], [5.97, 8.198, 6.986], [10.458, 10.839, 1.042], [9.116, 0.595, 9.601], [0.213, 5.629, 7.338], [2.016, 3.338, 7.857], [6.316, 4.366, 2.563], [2.175, 2.421, 10.44], [9.147, 4.602, 2.07], [0.636, 4.092, 1.747], [5.921, 9.709, 4.722], [5.979, 6.083, 4.739], [6.372, 10.509, 9.393], [6.018, 4.768, 10.896], [1.841, 8.028, 9.574], [4.859, 1.907, 10.262], [5.657, 0.42, 6.825], [9.429, 2.234, 6.025], [5.801, 5.797, 8.542], [10.71, 3.935, 4.624], [3.216, 5.486, 0.428], [3.319, 10.597, 5.527], [5.424, 2.274, 4.265], [3.651, 5.992, 3.054], [7.563, 9.414, 0.822], [4.367, 4.327, 5.415], [9.902, 2.935, 8.396]], "Ti": [[8.604, 2.392, 10.062], [1.815, 6.316, 6.895], [4.763, 9.841, 6.321], [0.093, 2.015, 4.881], [10.518, 5.111, 3.279], [9.032, 7.809, 0.871], [4.007, 6.07, 4.812], [2.395, 4.986, 1.929], [7.24, 6.028, 9.649], [5.921, 9.347, 10.667], [10.598, 10.582, 10.137], [10.421, 4.459, 0.313], [10.407, 10.365, 2.861], [0.841, 2.89, 9.126], [3.217, 0.812, 10.237], [9.922, 1.147, 7.495], [2.792, 8.845, 10.861], [5.99, 4.028, 4.456], [6.368, 7.859, 5.098], [5.666, 1.417, 8.574], [6.967, 9.706, 2.528], [9.091, 8.187, 4.256], [4.8, 7.492, 8.397], [7.557, 4.386, 1.088]]}}, "run_times": ["melt and quench on the learned potential PET-MAD-S 1.6 (with VASP's single points, to correct its pressure), 6 runs (102 atoms): 7,509 to 12,259 s each on 4 vCPUs (AMD EPYC).", "r²SCAN+rVV10 relaxation in VASP, 6 runs (102 atoms): 505 to 2,739 s each on 16 vCPUs (AMD EPYC).", "r²SCAN response to a field in VASP, 4 runs (102 atoms): 2,411 to 4,303 s each on 16 vCPUs (AMD EPYC).", "r²SCAN+rVV10 force constants in VASP, 4 runs (102 atoms): 1,330 to 2,180 s each on 16 vCPUs (AMD EPYC).", "r²SCAN+rVV10 elastic constants in VASP, 6 runs (102 atoms): 1,744 to 3,005 s each on 16 vCPUs (AMD EPYC, Intel Xeon).", "HSE06 levels in VASP, 4 runs (102 atoms): 361 to 640 s each on 16 vCPUs (AMD EPYC).", "r²SCAN optical spectrum in VASP, 4 runs (102 atoms): 804 to 2,022 s each on 16 vCPUs (AMD EPYC, Intel Xeon)."]}